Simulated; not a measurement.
{"series": "Capture at the (+3/+2) level of Tc on a cation's site, in several hosts", "what_changes": "the host", "about": "These values are gathered from the members' own records, and the series may have further members that aren't given here. A pair of members is compared in the methods that have both. The methods disagree on it if two put it in opposite orders, each by more than any stated margin, and it's otherwise too close to tell if one is within that margin. Signs are counted likewise. A percentage is null where the mean size is within the margin. Agreement between methods doesn't show that they're right.", "quantities": [{"quantity": "the level above the valence band, in eV", "methods_and_checks": ["DFT, in supercells of 120 to 224 sites, with the screened hybrid HSE06, r²SCAN with 1/ε∞ of exact exchange (DD-r²SCAN), the middle-range hybrid HISS and plain r²SCAN. Each has its own band edges and its own curves, along the line between the two charges' minima. A small v is a vacancy. HSE06's levels passed their lab check, missing 55 measured ones, mostly in Si, Ge and GaN, by 0.13 eV on average (10% of the gap), while HISS's and r²SCAN's failed it. HSE06's differences within a host missed by 0.14 eV, nearly their own mean size, its only three in oxides were about 0.4 eV too shallow, and no gate oxide or silicon nitride was checked."], "members": [{"member": "Tc_Zn in wurtzite ZnO", "note": "Its own record has further notes.", "HSE06": 1.31, "DD-r²SCAN": 1.74, "HISS": 1.55, "r²SCAN": 0.68}, {"member": "Tc_In in bixbyite In₂O₃", "note": "It lies on site 2 of In's 2 kinds (6 O at a mean 2.19 Å in the crystal).", "HSE06": 0.81, "DD-r²SCAN": 1.05, "HISS": 0.97, "r²SCAN": 0.27}, {"member": "Tc_Ga in crystalline InGaZnO₄, with Ga and Zn ordered in rows", "note": "It's outside the gap in r²SCAN.", "HSE06": 0.37, "HISS": 0.53}, {"member": "Tc_Ti in tetragonal SrTiO₃", "note": "Its own record has further notes.", "HSE06": 1.17, "DD-r²SCAN": 1.3, "HISS": 1.2, "r²SCAN": 0.87}, {"member": "Tc_Ti in rutile TiO₂", "note": "Its own record has further notes.", "HSE06": 1.05, "DD-r²SCAN": 1.07, "HISS": 1.11}, {"member": "Tc_Zr in monoclinic ZrO₂", "note": "Its own record has further notes.", "DD-r²SCAN": 0.87, "r²SCAN": 0.24}, {"member": "Tc_Hf in monoclinic HfO₂", "note": "Its own record has further notes.", "DD-r²SCAN": 0.68, "HISS": 0.51, "r²SCAN": 0.04}, {"member": "Tc_Mg in rock-salt MgO", "note": "Its own record has further notes. It's outside the gap in r²SCAN.", "DD-r²SCAN": 0.79, "HISS": 0.4, "r²SCAN": -0.38}, {"member": "Tc_Al in α-Al₂O₃", "note": "It's outside the gap in r²SCAN.", "HSE06": 0.31, "DD-r²SCAN": 0.88, "HISS": 0.47, "r²SCAN": -0.15}]}, {"quantity": "the mean of the two charges' relaxation energies, in eV", "methods_and_checks": ["DFT, in supercells of 120 to 224 sites, with the screened hybrid HSE06, r²SCAN with 1/ε∞ of exact exchange (DD-r²SCAN), the middle-range hybrid HISS and plain r²SCAN. Each has its own band edges and its own curves, along the line between the two charges' minima. A small v is a vacancy. These missed their lab check: 20 in HSE06, mostly in GaN, were too large by 0.17 eV on average (53% of their mean), as an offset and not a factor, though changes within a host were good to 28%."], "members": [{"member": "Tc_Zn in wurtzite ZnO", "note": "Its own record has further notes. r²SCAN's rests on an extended curve.", "HSE06": 0.85, "DD-r²SCAN": 0.89, "HISS": 0.95, "r²SCAN": 0.7}, {"member": "Tc_In in bixbyite In₂O₃", "note": "It lies on site 2 of In's 2 kinds (6 O at a mean 2.19 Å in the crystal).", "HSE06": 0.99, "HISS": 1.13, "r²SCAN": 0.82}, {"member": "Tc_Ga in crystalline InGaZnO₄, with Ga and Zn ordered in rows", "note": "r²SCAN's rests on an extended curve.", "HSE06": 0.93, "DD-r²SCAN": 1.0, "HISS": 1.08, "r²SCAN": 0.74}, {"member": "Tc_Ti in tetragonal SrTiO₃", "note": "Its own record has further notes.", "HSE06": 0.9, "DD-r²SCAN": 0.88, "HISS": 0.99, "r²SCAN": 0.74}, {"member": "Tc_Ti in rutile TiO₂", "note": "Its own record has further notes.", "HSE06": 0.91, "DD-r²SCAN": 0.88, "HISS": 1.01, "r²SCAN": 0.77}, {"member": "Tc_Zr in monoclinic ZrO₂", "note": "Its own record has further notes.", "HSE06": 0.89, "DD-r²SCAN": 0.9, "HISS": 0.99, "r²SCAN": 0.71}, {"member": "Tc_Hf in monoclinic HfO₂", "note": "Its own record has further notes.", "HSE06": 0.87, "DD-r²SCAN": 0.9, "HISS": 0.98, "r²SCAN": 0.7}, {"member": "Tc_Mg in rock-salt MgO", "note": "Its own record has further notes. r²SCAN's rests on an extended curve.", "HSE06": 1.1, "DD-r²SCAN": 1.21, "HISS": 1.21, "r²SCAN": 0.98}, {"member": "Tc_Al in α-Al₂O₃", "note": "r²SCAN's rests on an extended curve.", "DD-r²SCAN": 1.19, "HISS": 1.2, "r²SCAN": 0.89}]}, {"quantity": "the classical barrier to capturing an electron, in eV, where the level is in the gap and the curves give one under 2.5", "methods_and_checks": ["DFT, in supercells of 120 to 224 sites, with the screened hybrid HSE06, r²SCAN with 1/ε∞ of exact exchange (DD-r²SCAN), the middle-range hybrid HISS and plain r²SCAN. Each has its own band edges and its own curves, along the line between the two charges' minima. A small v is a vacancy. These missed their lab check: half of 16 in HSE06 were 0.12 to 2.3 eV where the measured activation energy is under 0.09, so a high one doesn't show that the real capture is slow."], "members": [{"member": "Tc_Zn in wurtzite ZnO", "note": "Its own record has further notes. HSE06's, DD-r²SCAN's, HISS's and r²SCAN's rest on an extended curve.", "HSE06": 0.04, "r²SCAN": 0.0}, {"member": "Tc_In in bixbyite In₂O₃", "note": "It lies on site 2 of In's 2 kinds (6 O at a mean 2.19 Å in the crystal). DD-r²SCAN's and r²SCAN's rest on an extended curve.", "r²SCAN": 0.07}, {"member": "Tc_Ga in crystalline InGaZnO₄, with Ga and Zn ordered in rows"}, {"member": "Tc_Ti in tetragonal SrTiO₃", "note": "Its own record has further notes. HSE06's, DD-r²SCAN's, HISS's and r²SCAN's rest on an extended curve."}, {"member": "Tc_Ti in rutile TiO₂", "note": "Its own record has further notes."}, {"member": "Tc_Zr in monoclinic ZrO₂", "note": "Its own record has further notes. HSE06's is over 2.5."}, {"member": "Tc_Hf in monoclinic HfO₂", "note": "Its own record has further notes. HSE06's is over 2.5."}, {"member": "Tc_Mg in rock-salt MgO", "note": "Its own record has further notes. HSE06's is over 2.5."}, {"member": "Tc_Al in α-Al₂O₃", "note": "HSE06's is over 2.5."}]}, {"quantity": "the classical barrier to capturing a hole, in eV, where the level is in the gap and the curves give one under 2.5", "methods_and_checks": ["DFT, in supercells of 120 to 224 sites, with the screened hybrid HSE06, r²SCAN with 1/ε∞ of exact exchange (DD-r²SCAN), the middle-range hybrid HISS and plain r²SCAN. Each has its own band edges and its own curves, along the line between the two charges' minima. A small v is a vacancy. These missed their lab check: half of 16 in HSE06 were 0.12 to 2.3 eV where the measured activation energy is under 0.09, so a high one doesn't show that the real capture is slow."], "members": [{"member": "Tc_Zn in wurtzite ZnO", "note": "Its own record has further notes.", "HSE06": 0.08, "r²SCAN": 0.0}, {"member": "Tc_In in bixbyite In₂O₃", "note": "It lies on site 2 of In's 2 kinds (6 O at a mean 2.19 Å in the crystal). DD-r²SCAN's rests on an extended curve.", "HSE06": 0.01, "DD-r²SCAN": 0.0, "HISS": 0.0, "r²SCAN": 0.09}, {"member": "Tc_Ga in crystalline InGaZnO₄, with Ga and Zn ordered in rows", "HSE06": 0.08, "DD-r²SCAN": 0.02, "HISS": 0.07}, {"member": "Tc_Ti in tetragonal SrTiO₃", "note": "Its own record has further notes.", "HSE06": 0.02, "DD-r²SCAN": 0.05, "HISS": 0.01, "r²SCAN": 0.01}, {"member": "Tc_Ti in rutile TiO₂", "note": "Its own record has further notes.", "HSE06": 0.01, "DD-r²SCAN": 0.01, "HISS": 0.0, "r²SCAN": 0.0}, {"member": "Tc_Zr in monoclinic ZrO₂", "note": "Its own record has further notes.", "HSE06": 0.01, "DD-r²SCAN": 0.0, "HISS": 0.01, "r²SCAN": 0.07}, {"member": "Tc_Hf in monoclinic HfO₂", "note": "Its own record has further notes.", "HSE06": 0.05, "DD-r²SCAN": 0.01, "HISS": 0.05}, {"member": "Tc_Mg in rock-salt MgO", "note": "Its own record has further notes.", "DD-r²SCAN": 0.03}, {"member": "Tc_Al in α-Al₂O₃", "DD-r²SCAN": 0.02}]}]}